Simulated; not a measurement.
{"formula": "Ca2Rh2Al", "space_group": "Immm", "property": "plasma frequency and Fermi velocity", "method": {"name": "r²SCAN", "program": "The DFT code and BoltzTraP2 26.3.1", "known_error": "In our tests on 28 metals, its plasma frequencies missed the measured ones by 13% in the median and were mostly too high, most of all in the magnets Fe and FeSn, at 1.7 and 2.6 times the measured."}, "notes": ["BoltzTraP2 interpolated the bands from 330 irreducible k-points. The sums over the Fermi surface are at 300 K, without spin–orbit coupling. The plasma frequency is Drude's, unscreened. All electrons are taken to have one mean free path λ, which isn't calculated. Correlations that make electrons heavier are left out."], "values": {"plasma_frequency_eV": 4.71, "rms_fermi_velocity_1e5_m_per_s": 6.38, "resistivity_times_mean_free_path_1e-16_ohm_m2": 14.8, "lowest_plasma_frequency_eV": 3.52, "highest_plasma_frequency_eV": 5.78, "resistivity_times_mean_free_path_along_best_axis_1e-16_ohm_m2": 10.8, "resistivity_times_mean_free_path_along_worst_axis_1e-16_ohm_m2": 23.5}, "structure": {"cell": {"a": 3.901, "b": 5.837, "c": 8.974}, "sites": [["Ca", "4i", 0, 0, 0.2994], ["Rh", "4g", 0, 0.2583, 0], ["Al", "2b", 0, 0.5, 0.5]], "relaxed_in": "r²SCAN", "starting_structure": "a calculated one from the Alexandria database"}, "ground_state": {"method": "r²SCAN", "program": "dft", "energy_above_hull_meV_per_atom": 5, "magnetic_order": "none"}, "notes_on_the_results": {"notes": ["The plasma frequency is 5.78 eV along a, 4.57 along b and 3.52 along c, with a root mean square of 4.71. On their own k-mesh, these sums have 0.43 states per eV and atom at the Fermi level.", "The resistivity times λ is 10.8 × 10⁻¹⁶ Ω m² along a, 14.8 along b and 23.5 along c, with a harmonic mean of 14.8."]}, "run_times": {"this_property": ["r²SCAN single point with band energies, 3 runs (5 atoms, 576 k-points): from 15 s (bands at 136 k-points) to 20 s (bands at 320 k-points) on 4 vCPUs (AMD EPYC), summing to 55 s.", "BoltzTraP2, band interpolation and Boltzmann transport, 2 runs (5 atoms, 3 bands): 6 s (136 irreducible k-points) and 6 s (330 irreducible k-points) on 4 vCPUs (AMD EPYC).", "Together these used 4.5 vCPU-minutes."]}}